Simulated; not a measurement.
{"material": "amorphous In₅₄Zn₄₆ oxide", "nominal_atomic_percent": {"In": 23.79, "O": 55.95, "Zn": 20.26}, "how_its_cells_were_made": "The learned potential PET-MAD-S 1.6 cooled 6 melts of about 101 atoms (starting temperature 3000 to 3300 K) at 66 to 650 K/ps, with its pressure corrected to DFT's, to 45% of their starting temperature, and then to 300 K in a few ps. VASP, in r²SCAN+rVV10 without spin, then relaxed each glass's atoms and volume at 0 K. Springs kept the hot anions from pairing. So fast a quench leaves more disorder than a real glass has, and the composition may really crystallise or unmix.", "cells": 6, "density": {"method": "The volume that VASP's r²SCAN+rVV10 gave after the learned potential's quench.", "known_error": "It was 4% from the measured density (root mean square) in 45 oxide glasses and dense films.", "g_per_cm3": 6.41}, "thermal_conductivity": {"method": "Calculated by the harmonic theory of Allen and Feldman, in r²SCAN+rVV10 without spin, by our plane-wave PAW DFT code. That relaxed each cell's atoms again at its volume, to 0.003 eV/Å, and found its force constants by perturbation theory, at 500 eV and Γ. They were interpolated to 4×4×4 wavevectors, with the long-ranged forces of the Born charges. A mode's diffusivity sums its couplings to the others by the heat flux, and we gave that sum's delta function a Gaussian's standard deviation of 0.92 to 0.95 meV, which is four spacings of the lower half of the modes. The modes have Bose–Einstein statistics, and the structure is frozen at every temperature. Anharmonicity, the long free paths of sound waves, any electrons' heat and a film's interfaces are left out.", "known_error": "It usually reads low, and it failed its check on films. For about 55 bulk oxide glasses at room temperature, it gave a median 0.8 of the measured value, and 0.65 to 1.1 for eight in ten. About a quarter of those were measured as diffusivities, which we multiplied by our own heat capacities. For 19 oxide and nitride films the median was 0.8 too, but that range was 0.5 to 1.6, and it predicted the changes between one laboratory's films no better than assuming none. In–Zn and In–Ga–Zn oxides read 0.45 to 0.75, and no oxide of Hf or Zr could be checked. Other temperatures are nearly unchecked, and the cold values can be much lower still, as Si₃N₄'s was at 100 K.", "numerical_tests": "In tests on three to fourteen oxide cells each, other k-points, a higher cutoff or HSE06 moved the value at 300 K by under 2%. Twice the atoms moved Al₂O₃'s by 2%, and SiO₂'s by −1 ± 8%. VASP's force constants, with our own sum, agreed within 3% in two cells.", "at_300_k_w_per_m_k": 0.805, "its_standard_error_over_the_cells": 0.01, "by_cell_at_300_k_w_per_m_k": {"1": 0.761, "2": 0.788, "3": 0.818, "4": 0.85, "5": 0.798, "6": 0.812}, "thermal_diffusivity_at_300_k_mm2_per_s": 0.309, "by_temperature_w_per_m_k": {"100 K": 0.469, "150 K": 0.607, "200 K": 0.7, "250 K": 0.762, "300 K": 0.805, "400 K": 0.854, "500 K": 0.881, "600 K": 0.896}}, "minimum_thermal_conductivity": {"method": "Cahill and Pohl's formula, for comparison, with the speeds of sound from Voigt's averages of VASP's r²SCAN+rVV10 elastic constants. For those a learned potential proposed how the ions follow a strain.", "known_error": "For about 75 oxides and nitrides, the value at 300 K was a median 1.0 times the measured one, and 0.7 to 1.6 for eight in ten. Such cells' Young's moduli average about a fifth under the measured ones, so the speeds are probably a tenth low.", "longitudinal_and_transverse_speeds_km_per_s": [4.85, 2.4], "at_300_k_w_per_m_k": 0.88, "at_high_temperature_w_per_m_k": 0.98}, "thermodynamics": {"method": "Our harmonic sums over the same r²SCAN+rVV10 modes of our DFT code, at constant volume.", "known_error": "They weren't checked against measurements. They leave out anharmonicity, expansion, the glass transition and the configurational entropy.", "heat_capacity_j_per_g_k": {"100 K": 0.191, "150 K": 0.272, "200 K": 0.333, "250 K": 0.376, "300 K": 0.406, "400 K": 0.442, "500 K": 0.462, "600 K": 0.474}, "vibrational_entropy_at_300_k_j_per_k_and_mole_of_atoms": 23.3, "zero_point_energy_mev_per_atom": 58.1}, "vibrations": {"method": "Our sums over the same harmonic r²SCAN+rVV10 modes and Allen–Feldman diffusivities of our DFT code, with the cells pooled. A participation ratio is 1 where all atoms share a mode's energy equally.", "known_error": "They weren't checked against measurements. In four cells of various glasses, VASP's wavenumbers agreed within about 5 cm⁻¹ (root mean square). So small a cell describes the lowest band poorly, and overstates a localised mode's participation ratio.", "columns": ["per cent of the modes", "their mean diffusivity in mm²/s", "per cent of the conductivity at 300 K", "their mean participation ratio at Γ", "per cent of the infrared intensity at Γ, by the Born charges of every cell"], "by_wavenumber_per_cm": {"0 to 50": [2.2, 0.765, 6.6, 0.18, 0.4], "50 to 100": [10.8, 0.437, 18.7, 0.3, 1.3], "100 to 150": [13.6, 0.397, 21.1, 0.33, 2.4], "150 to 200": [9.9, 0.38, 14.3, 0.36, 3.2], "200 to 250": [8.7, 0.258, 8.2, 0.37, 5.7], "250 to 300": [6.7, 0.164, 3.8, 0.29, 9.9], "300 to 350": [6.5, 0.21, 4.5, 0.25, 14.0], "350 to 400": [6.7, 0.248, 5.1, 0.26, 18.6], "400 to 450": [7.0, 0.257, 5.2, 0.27, 17.9], "450 to 500": [7.1, 0.247, 4.7, 0.27, 10.8], "500 to 550": [6.6, 0.23, 3.7, 0.26, 7.3], "550 to 600": [6.4, 0.189, 2.7, 0.2, 4.4], "600 to 650": [5.1, 0.124, 1.3, 0.14, 2.4], "650 to 700": [2.3, 0.051, 0.2, 0.06, 1.4], "700 to 750": [0.4, 0.01, 0.0, 0.02, 0.4]}}, "dielectric_response": {"method": "Perturbation theory in r²SCAN+rVV10 by our DFT code, on a shifted 2×2×2 mesh, with the ions' part from the harmonic modes at Γ. One soft mode can dominate that part in a cell, so these are medians over every cell.", "known_error": "These weren't themselves checked against measurements. In 356 oxide cells both constants were a median 2% above those of a method in VASP, whose static constant erred by about 25% against measured oxides. That one was 1.6 to 1.8 times too high for five of nine films with much La or Zr, and only 0.4 to 0.6 of the four highest measured constants, those of Nb₂O₅, SrTa₂O₆, LaLuO₃ and a bismuth borate.", "electronic_dielectric_constant": 4.57, "static_dielectric_constant": 14.9, "mean_born_charges_e": {"In": 3.21, "O": -2.14, "Zn": 2.13}}, "notes_on_the_results": {"remarks": ["4 of the 6 melts showed Bragg peaks at first, and ended amorphous only when cooled again, faster."]}, "run_times": ["r²SCAN+rVV10 relaxation, perturbation theory with a field and Allen–Feldman sums in our DFT code, 6 runs (100 to 102 atoms): 668 to 745 s each on 16 vCPUs (AMD EPYC)."]}